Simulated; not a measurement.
{"property": "core-level binding energies and their shifts (XPS)", "surface": "amorphous HfO₂ with 6.7 OH per nm²", "species": "TiI4 (titanium tetraiodide), adsorbed whole. Its Ti is bonded to 2 O of the surface; 1 of its I is bonded to 1 Hf of the surface. It accepts 2 hydrogen bonds.", "structure_from": "r²SCAN+rVV10 in our DFT code relaxed it, after a search with a learned potential. It's the lowest structure found in which the adsorbate stays whole, and its reactions, which may lead lower, weren't searched for. In that functional it lies at -2.18 eV from the clean slab and the free adsorbate.", "series": ["Core levels after adsorption of compounds of Ti on amorphous HfO₂ with 6.7 OH per nm², changing the ligands", "Core levels after adsorption of the compounds MI4 on amorphous HfO₂ with 6.7 OH per nm², changing the central atom M", "Core levels after adsorption of TiI4 on hydroxylated amorphous oxides, changing the oxide"], "slab": "The slab was cut from a glass that the learned potential PET-MAD-S 1.6 quenched from the melt, and that r²SCAN+rVV10 relaxed to zero stress. Its lower part is held, and carries three split water molecules. That potential placed the water, and annealed the slab, and r²SCAN+rVV10 then chose among several forms. Here its cell has 63 O, 28 Hf, 14 H, Ti and 4 I in all, on 1.19 nm², which makes 0.84 of the added species per nm². This is one patch of 1.2 nm² of one glass, whose sites differ from each other and from other patches'.", "definition": "A binding energy is the energy that takes one electron out of that atom's core shell, with the other electrons relaxed and the nuclei held, as in the main line of an X-ray photoelectron spectrum (XPS). It counts from the clean face's vacuum level, with the substrate's own lines held where they are on the clean face, as spectra are aligned in practice. A measured spectrum counts from the sample's Fermi level, and so lies several eV lower, so it's the distances between the lines here, the substrate's included, that compare with one. A shift is this line less the other, so that a positive one is a higher binding energy. Its initial-state part is the change in the depth of the shell's Kohn–Sham level without a hole, and its final-state part is the rest, which is negative where the hole is better screened. Satellites, multiplets and vibrations are left out.", "method": "Plane-wave PAW DFT in VASP 6.6.1, in r²SCAN, HSE06 and PBEsol, all on that one structure, with a cutoff of 450 eV, real-space projectors, Gaussian smearing of 0.05 eV, the Γ point, and the Coulomb kernel cut off across the vacuum. The PAW files are O, Hf_sv_GW, H, Ti_sv and I. Each energy is the difference of two self-consistent total energies, with and without the hole (ΔSCF). The hole is spherical and has no spin, and the rest of the core is frozen. The runs have no spin. The electron leaves the slab. Our own classical correction turns the thin slab, with a hole in every cell, into a thick solid with one hole. It treats the hole as a charge in a layered dielectric (after Komsa and Pasquarello, Phys. Rev. Lett. 110, 095505, 2013), whose permittivity is the slab's own answer to a field in r²SCAN. With a hole the bands' fillings are held, with few or no empty bands, so VASP's warnings of too few bands and of their order are expected. The energy is minimised until a step gains under 3 meV, or for at most 16 steps (twice, if those still gain over 30), in PBEsol from the ground state's orbitals, and then in each other functional from the last one's. That aims at the state which grows out of the ground state, though where the hole pulls an empty level down, electrons can drift into it. Charges are Bader's, from critic2, and count the hole's own. They're only a rough guide to a shift, since a hole makes its atom's basin swell, and the border between two atoms of one element moves easily. So a species' gain of Bader electrons overstates what the hole draws from the slab, most of all where its atom is bonded to the surface. A bond here is a distance within about 0.4 Å of the sum of two covalent radii.", "scale": "The calculation gives only differences, so each functional is made to match one measured line of each element, which no shift depends on: Ti 2p3/2 at 453.8 eV from the Fermi level in titanium (as given by the X-Ray Data Booklet), with HSE06 made to match r²SCAN on TiCl4 gas instead; I 3d5/2 at 627.56 eV in HI gas (as given by Beach, 1985); Hf 4f7/2 at 14.2 eV from the Fermi level in hafnium (as given by the X-Ray Data Booklet), with HSE06 made to match r²SCAN on HfCl4 gas instead; O 1s at 539.9 eV in H2O gas (as given by Ozaki et al., 2016). ", "known_errors": "Our lab check was on OH, water and small molecules on oxides, half of them on TiO₂. r²SCAN missed 14 measured shifts between two lines of one element in one sample by 0.30 eV on average, or 11% of their mean size (HSE06 by 0.31 eV and PBEsol by 0.29 eV), and by 1.1 at most, and had the right sign in 14 of the 14 of 0.2 eV or more. It missed 4 distances between lines of unlike elements by 0.34 eV on average, or 0.16% (HSE06 by 0.26 eV and PBEsol by 0.53 eV), and by 0.5 at most. That met our own marks. It had no case like this one, with such a species on this sort of substrate, so these values' errors may be larger. A transition metal's own line in a compound is less sure: r²SCAN missed 6 measured shifts of Ti, Cr, Fe and Co between gases by 0.45 eV on average, or 18% (HSE06 by 0.30 eV). The scale of Ti and Hf is set in a metallic crystal, and carries over to other materials less well. On such scales r²SCAN's binding energies of gases were off from measurements by -0.1 to +0.1 eV for Sn, -1.2 to -0.3 eV for Ti, -1.1 to -0.3 eV for Cr, +0.3 to +0.4 eV for Fe and +0.2 to +0.9 eV for Co (at most 0.3%), and no other element was tested. A distance between such a line and another element's has that error too, and shifts between like compounds should be surer. On the molecules by which we chose the PAW files, r²SCAN's shifts differed on average from those of all-electron PySCF, whose whole core relaxes, by 0.09 eV for Ti (3%; 3 molecules; 0.10 eV in the final-state part alone), 0.05 eV for I (1%; 3 molecules; 0.32 eV in the final-state part alone), 0.04 eV for Hf (2%; 3 molecules; 0.25 eV in the final-state part alone) and 0.03 eV for O (2%; 8 molecules; 0.05 eV in the final-state part alone). In tests on a few insulators and semiconductors, a line moved by 0.03 eV on average and 0.16 at most with the holes twice as far apart, at the same coverage (21 holes, in PBEsol); by 0.03 eV on average and 0.10 at most with a thicker slab (9 holes, in PBEsol); by 0.01 eV on average and 0.08 at most with a finer k-mesh (15 holes, in PBEsol); by 0.03 eV on average and 0.13 at most with a cutoff of 600 eV and exact projectors (9 holes, in r²SCAN). Between our thin slabs of one compound, the distance of the substrate's own lines from each other varies by up to about 0.4 eV (0.7 in SrTiO₃). No shift of a surface species from a free molecule was checked against measurements, and such a one also has the error of the face's vacuum level. The lines are for this coverage, and include the field of the species in the other cells. In three PBEsol tests outside metals, a quarter of the coverage moved a line by 0.14 to 0.37 eV, or 14 to 27% of the species' change to the vacuum level. A line also depends on its structure: bonds 0.02 Å shorter moved one molecule's Hf 4f by 0.22 eV.", "substrate": {"about": "Its own lines are of a hole on one atom near the clean slab's middle, which is only 6 Å under its outermost atoms, moved by their initial-state shifts to the mean of that element's atoms there.", "binding_energy_eV": {"Hf 4f7/2": {"r²SCAN": 20.53, "HSE06": 20.5, "PBEsol": 20.19}, "O 1s": {"r²SCAN": 534.35, "HSE06": 534.35, "PBEsol": 534.51}}, "standard_deviation_of_those_atoms'_levels_in_r²SCAN_eV": {"Hf": 0.2, "O": 0.3}, "electronic_permittivity_in_the_slab's_middle_in_r²SCAN": 4.4, "change_of_the_vacuum_level_from_the_clean_face's_in_r²SCAN_eV": 1.32}, "lines": [{"line": "Ti 2p3/2", "atom": "Ti1", "which_is": "Ti in TiI4, bonded to 4 I, and to 2 O of the surface", "atoms_like_it_with_itself": 1, "bond_lengths_ang": {"I": [2.63, 2.71, 2.75, 2.83], "surface O": [2.03, 2.03]}, "height_over_the_clean_face's_outermost_heavy_atom_ang": 0.4, "doubt": "Its energy was slow to settle, probably as electrons drifted into a level that the hole pulls down. So every functional's value may include some or all of that transfer, and a measured line may be split, or lie higher. ", "binding_energy_eV": {"r²SCAN": 461.79, "HSE06": 461.9, "PBEsol": 461.41}, "shifts": [{"from": "free TiI4's Ti bonded to 4 I", "eV": {"r²SCAN": -1.35, "HSE06": -1.18, "PBEsol": -1.41}, "initial-state_part_in_r²SCAN_eV": -0.33, "final-state_part_in_r²SCAN_eV": -1.02}], "in_r²SCAN": {"bader_charge_without_and_with_the_hole_e": [1.93, 1.6], "species'_gain_of_bader_electrons_with_the_hole": 0.3, "correction_for_the_hole's_images_already_included_eV": 3.02}}, {"line": "I 3d5/2", "atom": "I2", "which_is": "I in TiI4, bonded to Ti, and to Hf of the surface", "atoms_like_it_with_itself": 1, "bond_lengths_ang": {"Ti": [2.83], "surface Hf": [3.31]}, "height_over_the_clean_face's_outermost_heavy_atom_ang": -0.3, "binding_energy_eV": {"r²SCAN": 623.44, "HSE06": 623.51, "PBEsol": 623.48}, "shifts": [{"from": "free TiI4's I bonded to Ti", "eV": {"r²SCAN": -2.71, "HSE06": -2.69, "PBEsol": -2.69}, "initial-state_part_in_r²SCAN_eV": -1.72, "final-state_part_in_r²SCAN_eV": -0.99}], "in_r²SCAN": {"bader_charge_without_and_with_the_hole_e": [-0.55, 0.05], "species'_gain_of_bader_electrons_with_the_hole": 0.16, "correction_for_the_hole's_images_already_included_eV": 2.92}}, {"line": "I 3d5/2", "atom": "I3", "which_is": "I in TiI4, bonded to Ti", "atoms_like_it_with_itself": 3, "bond_lengths_ang": {"Ti": [2.75]}, "hydrogen_bonds": ["accepted from O, 2.93 Å from the H", "accepted from O, 2.65 Å from the H"], "height_over_the_clean_face's_outermost_heavy_atom_ang": 0.9, "binding_energy_eV": {"r²SCAN": 623.56, "HSE06": 623.63, "PBEsol": 623.6}, "shifts": [{"from": "free TiI4's I bonded to Ti", "eV": {"r²SCAN": -2.59, "HSE06": -2.57, "PBEsol": -2.57}, "initial-state_part_in_r²SCAN_eV": -1.67, "final-state_part_in_r²SCAN_eV": -0.92}], "in_r²SCAN": {"bader_charge_without_and_with_the_hole_e": [-0.53, 0.07], "species'_gain_of_bader_electrons_with_the_hole": 0.15, "range_of_the_like_atoms'_initial-state_shifts_from_this_one_eV": [-0.12, 0.04], "correction_for_the_hole's_images_already_included_eV": 3.01}}, {"line": "Hf 4f7/2", "atom": "Hf4", "which_is": "surface Hf bonded to 6 O, and to I of the species", "atoms_like_it_with_itself": 1, "bond_lengths_ang": {"O": [2.03, 2.05, 2.1, 2.13, 2.16, 2.22], "species I": [3.31]}, "height_over_the_clean_face's_outermost_heavy_atom_ang": -3.1, "binding_energy_eV": {"r²SCAN": 20.88, "HSE06": 20.89, "PBEsol": 20.48}, "shifts": [{"from": "the substrate's own line", "eV": {"r²SCAN": 0.35, "HSE06": 0.39, "PBEsol": 0.29}, "initial-state_part_in_r²SCAN_eV": 0.42, "final-state_part_in_r²SCAN_eV": -0.07}], "in_r²SCAN": {"bader_charge_without_and_with_the_hole_e": [2.63, 2.75], "correction_for_the_hole's_images_already_included_eV": 2.72}}, {"line": "O 1s", "atom": "O5", "which_is": "surface O bonded to H and Hf, and to Ti of the species", "atoms_like_it_with_itself": 2, "bond_lengths_ang": {"H": [0.97], "Hf": [2.17], "species Ti": [2.03]}, "height_over_the_clean_face's_outermost_heavy_atom_ang": 0.0, "binding_energy_eV": {"r²SCAN": 536.21, "HSE06": 536.25, "PBEsol": 536.17}, "shifts": [{"from": "the substrate's own line", "eV": {"r²SCAN": 1.86, "HSE06": 1.9, "PBEsol": 1.66}, "initial-state_part_in_r²SCAN_eV": 1.19, "final-state_part_in_r²SCAN_eV": 0.67}], "in_r²SCAN": {"bader_charge_without_and_with_the_hole_e": [-1.31, -0.85], "correction_for_the_hole's_images_already_included_eV": 2.94}}], "agreement_of_the_functionals": {"shifts_whose_sign_they_agree_on": 5, "shifts_whose_sign_they_disagree_on": 0, "their_mean_span": "0.12 eV, or 7% of the shifts' mean size"}, "clean_face's_top_atoms'_binding_energies_in_r²SCAN_eV": ["O bonded to H and 2 Hf, 2.6 Å deep: 535.39", "O bonded to H and 2 Hf, 1.3 Å deep: 536.52", "Hf bonded to 6 O, 3.3 Å deep: 20.79", "O bonded to H and Hf, 1.5 Å deep: 535.20", "Hf bonded to 7 O, 3.3 Å deep: 20.74", "O bonded to 3 Hf, 3.4 Å deep: 534.43", "O bonded to 4 Hf, 3.5 Å deep: 533.94", "O bonded to 4 Hf, 3.2 Å deep: 534.44"], "structure": {"about": "In Å, with z along the outward normal. The atoms with lines are numbered, and the rest of the species and the slab's nearest atoms follow.", "cell_ang": [[11.045, 0.0, 0.0], [-0.301, 10.819, 0.0], [0.0, 0.0, 26.0]], "atoms": ["Ti1 0.00 0.00 0.00", "I2 1.82 -2.01 -0.79", "I3 -1.99 1.85 0.43", "Hf4 0.96 -0.42 -3.56", "O5 -1.39 -1.42 -0.44", "I 1.99 1.83 0.14", "I 0.07 -0.77 2.51", "H -1.41 -2.01 0.33", "O 0.28 -0.17 -5.45", "O -0.11 0.49 -1.97", "O 2.98 -0.18 -3.37", "O -0.64 -1.72 -3.17", "O 1.79 -2.30 -4.21", "Hf -2.32 -2.27 -2.21", "O 1.39 1.71 -4.02", "H -3.30 0.06 -1.03", "H -0.73 -2.17 -4.11", "H -0.29 1.44 -2.09", "O -3.51 -0.53 -1.77", "H -0.46 -3.86 -1.04", "O -1.34 -4.06 -1.40", "H -0.18 3.42 -1.27", "H -3.85 3.62 -1.41", "Hf 3.75 -1.87 -4.36", "Hf 0.88 1.67 -6.16", "O -0.72 -2.77 -5.36", "Hf 3.66 1.59 -4.16", "O 2.90 1.09 -6.12", "O -3.39 3.74 -2.25", "O -4.07 -3.44 -1.71"]}, "run_times": ["the ground state of a slab in VASP, in PBEsol and then r²SCAN and then HSE06, with its answer to a field (110 atoms): 2,482 s on 16 vCPUs (AMD EPYC).", "a core hole of a slab in VASP, in PBEsol and then r²SCAN and then HSE06, 5 runs (110 atoms): 1,127 to 2,206 s each on 16 vCPUs (AMD EPYC, Intel Xeon)."]}